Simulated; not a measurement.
{"formula": "CaMgSiO4", "space_group": "Pnma", "property": "the elastic constants, and the bulk, shear and Young's moduli, in a hybrid", "method": {"name": "small strains in a hybrid, starting from the crystal as relaxed in PBE0", "program": "dft", "run_in": "PBE0", "as_run": ["The DFT code strained the relaxed crystal in PBE0. Its stresses are corrected for a coarse k-mesh by runs of r²SCAN."], "in_general": "The crystal is strained slightly along each independent direction, in the hybrid that relaxed it and its own magnetic order. Each cell's atoms are relaxed on a coarse k-mesh, and r²SCAN's change of stress on a fine one corrects for that, except in a magnetic or correlated insulator, or where a strain nearly closes r²SCAN's gap. The moduli are Hill's means at 0 K. The DFT code relaxes the crystal and each strained cell's atoms, and gives the stresses. Our own scripts combine them and fit the constants."}, "notes": ["The DFT code strained the relaxed crystal in PBE0. Its stresses are corrected for a coarse k-mesh by runs of r²SCAN."], "structure": {"cell": {"a": 11.126, "b": 6.365, "c": 4.816}, "sites": [["Ca", "4c", 0.2233, 0.25, 0.479], ["Mg", "4a", 0, 0, 0], ["Si", "4c", 0.4192, 0.25, 0.9104], ["O", "4c", 0.0512, 0.25, 0.7475], ["O", "4c", 0.4227, 0.25, 0.2459], ["O", "8d", 0.1467, 0.545, 0.2721]], "relaxed_in": "PBE0", "starting_structure": "a measured one from the Crystallography Open Database"}, "values": {"bulk_modulus_in_GPa": 108, "shear_modulus_in_GPa": 59, "Young's_modulus_in_GPa": 149}, "notes_on_the_results": {"notes": ["Elastic constants in GPa (atoms relaxed under strains of about 1%, x along a and y in the plane of a and b): C₁₁ = 156, C₁₂ = 76.7, C₁₃ = 59.3, C₂₂ = 187, C₂₃ = 69.8, C₃₃ = 229, C₄₄ = 62.1, C₅₅ = 62.1, C₆₆ = 52.4.", "A polycrystal, by Hill's mean: bulk modulus 108 GPa, shear modulus 58.9 GPa, Young's modulus 149 GPa, Poisson's ratio 0.27.", "Held at PBE0's lattice and not its own, and with its atoms relaxed, r²SCAN gives a bulk modulus of 109 GPa and a shear modulus of 58.8 GPa."]}, "run_times": {"this_calculation": ["r²SCAN relaxation in a fixed cell for the elastic constants, 7 runs (28 atoms, 60 k-points): from 9 s (4 steps) to 26 s (5 steps) on 16 vCPUs (AMD EPYC), summing to 1.7 min.", "PBE0 relaxation in a fixed cell for the elastic constants, 6 runs (28 atoms, 18 k-points): from 19 s (2 steps) to 26 s (3 steps) on 16 vCPUs (AMD EPYC), summing to 2.2 min.", "r²SCAN single point for the elastic constants, 6 runs (28 atoms, 18 k-points): 13 to 15 s each on 4 vCPUs (AMD EPYC), summing to 81 s.", "r²SCAN single point for the elastic constants, 6 runs (28 atoms, 60 k-points): 5 to 14 s each on 16 vCPUs, summing to 46 s.", "Together these used 81 vCPU-minutes."]}}